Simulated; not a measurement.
{"formula": "Eu2(CO3)3", "space_group": "C2", "property": "band gap and magnetic moments under pressure", "method": {"name": "r²SCAN, from cells of slightly less and more volume with the shape and atoms relaxed, at 0 K", "program": "dft", "known_error": "In our tests of r²SCAN on nine mostly stiff crystals without moments, the gap's dE/d ln V was on average 1.0 eV from the measured one and its dE/dP 7 meV per GPa, though a soft crystal's error per GPa can be many times that, and those tests say nothing of a magnet's slopes."}, "notes": ["The remaining notes are on the crystal's structure and ground state.", "r²SCAN puts Eu's filled 4f levels too high, which narrows the gap of a compound of divalent Eu or closes it, and its volume can be 5% too small. It also binds trivalent Eu too weakly, by about 0.6 eV for each Eu atom beyond its usual error, in our test against measurement.", "Beside the open 4f shell of trivalent Ce, Eu or Yb, the gap in r²SCAN usually opens at the 4f levels, and was 4 to 8 times too narrow in our tests on five oxides.", "r²SCAN can choose the wrong magnetic order, or give one to a crystal that really has none."], "caution": "The crystal's structure or ground state is in some doubt; see the notes after the results.", "values": {"gap_slope_with_pressure_meV_per_GPa": 31.9, "gap_slope_with_log_volume_eV": -1.75, "least_direct_gap_slope_with_log_volume_eV": -1.71, "log_moment_slope_with_log_volume": 0.16, "hydrostatic_bulk_modulus_GPa": 54.7}, "structure": {"cell": {"a": 13.096, "b": 9.282, "c": 9.263, "beta": 134.79}, "sites": [["Eu", "4c", 0.0273, 0, 0.2516], ["Eu", "4c", 0.0273, 0.4476, 0.3047], ["C", "2a", 0, 0.3088, 0], ["C", "2b", 0, 0.1419, 0.5], ["C", "4c", 0.1658, 0.7244, 0.4057], ["C", "4c", 0.2492, 0.4778, 0.8331], ["O", "2a", 0, 0.4472, 0], ["O", "2b", 0, 0.0027, 0.5], ["O", "4c", 0.0073, 0.2423, 0.1275], ["O", "4c", 0.0135, 0.2079, 0.6334], ["O", "4c", 0.0277, 0.7266, 0.2766], ["O", "4c", 0.129, 0.9714, 0.1095], ["O", "4c", 0.1309, 0.4861, 0.646], ["O", "4c", 0.2308, 0.604, 0.4606], ["O", "4c", 0.2329, 0.8445, 0.4751], ["O", "4c", 0.2466, 0.4764, 0.9693]], "relaxed_in": "r²SCAN", "starting_structure": "a guess, made by putting other elements into another crystal's structure, and relaxing or resizing it with learned potentials"}, "ground_state": {"method": "r²SCAN", "program": "dft", "energy_above_hull_meV_per_atom": 0, "band_gap_eV": 0.29, "magnetic_order": "ferromagnetic", "kind_of_order_is_decided_in_this_method": false}, "notes_on_the_results": {"notes": ["With 1% less and more volume (steps of 0.01 in ln V), and the shape and atoms relaxed, in the same magnetic order, the pressure changes by +0.55 and −0.55 GPa, which is a bulk modulus of 54.7 GPa. Each 1% of volume changes a by 0.43%, b by 0.34% and c by 0.36%, and the angles too.", "The r²SCAN gap changes by +17 meV when squeezed and by −18 meV when stretched, so dE/d ln V is −1.75 eV and dE/dP is 31.9 meV per GPa.", "The least direct gap changes by +17 meV when squeezed and by −17 meV when stretched, so its dE/d ln V is −1.71 eV and its dE/dP is 31.3 meV per GPa.", "The integral of the spin density's size, which is 0.91 μB per atom, changes by −0.15% when squeezed and by +0.16% when stretched, so d ln m/d ln V is 0.16. The net moment doesn't change.", "The remaining notes are on the crystal's structure and ground state.", "The crystal's relaxation began in space group I2_13 with 28 atoms in the primitive cell, and didn't keep that symmetry.", "Its Eu has a moment of about 6 μB, which marks it as trivalent, or nearly so. The real trivalent ion has no moment in its ground state, since its orbital moment, which is left out here, cancels its spin. r²SCAN also puts its one empty majority-spin 4f level at or just above the Fermi level, which closes any real gap or makes it far too narrow.", "The magnetic order is undecided, since an order that lay near or below parallel spins in rougher runs has no final run on this structure."]}, "run_times": {"this_property": ["r²SCAN relaxation in a fixed cell, 9 runs (56 atoms, 48 k-points, spin-polarised): from 4.5 min (4 steps) to 8.4 min (6 steps) on 16 vCPUs (Intel Xeon), summing to 55 min.", "r²SCAN single point, 3 runs (28 atoms, 105 k-points, spin-polarised): 57 to 89 s each on 16 vCPUs (Intel Xeon), summing to 3.4 min.", "r²SCAN single point with band energies, 3 runs (28 atoms, 105 k-points, bands at 82 k-points, spin-polarised): 76 s to 2.2 min each on 16 vCPUs (Intel Xeon), summing to 5.5 min.", "Together these used 17 vCPU-hours."]}}